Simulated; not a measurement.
{"formula": "Cs2ReO2Cl4", "space_group": "I4/mmm", "property": "band gap", "method": {"name": "HSE06, without phonons or spin–orbit coupling", "program": "dft", "known_error": "In our one test on a magnet of a 4d or 5d metal HSE06's gap was about 2 eV wider than the measured one, and in 44 magnetic insulators of 3d metals it missed by 0.7 eV on average."}, "notes": ["Whether the gap is direct is judged in the zone of the magnetic cell, which is twice as large as the crystal's primitive cell and folds its bands.", "Spin–orbit coupling, which is left out, may change this gap.", "An atomic sphere holds only a third to three quarters of a 4d or 5d ion's spin.", "The remaining notes are on the crystal's structure and ground state.", "The magnetic orders were compared without spin–orbit coupling, which is strong on Re, and can change which is lowest.", "r²SCAN+rVV10 can choose the wrong magnetic order, or give one to a crystal that really has none."], "values": {"band_gap_eV": 2.46, "gap_type": "indirect", "least_direct_gap_eV": 2.54, "band_gap_with_spin_orbit_eV": null, "sizes_of_the_largest_moments_within_atomic_spheres_μB": {"Re": 0.39}}, "structure": {"cell": {"a": 6.87, "c": 10.301}, "sites": [["Cs", "4d", 0, 0.5, 0.25], ["Re", "2a", 0, 0, 0], ["O", "4e", 0, 0, 0.1716], ["Cl", "8h", 0.2459, 0.2459, 0]], "relaxed_in": "r²SCAN+rVV10", "starting_structure": "a calculated one from the Alexandria database"}, "ground_state": {"method": "r²SCAN+rVV10", "program": "dft", "energy_above_hull_meV_per_atom": 91, "band_gap_eV": 1.4, "band_gap_with_spin_orbit_eV": 1.35, "magnetic_order": "antiferromagnetic"}, "notes_on_the_results": {"notes": ["HSE06 with spin–orbit coupling isn't set up here for magnets. The change that the coupling makes in r²SCAN+rVV10 would leave a gap of 2.41 eV, but what it does to this partly filled shell there needn't hold in HSE06."]}, "run_times": {"this_property": ["HSE06 single point with band energies (18 atoms, 3×3×3 k-mesh, bands at 8 k-points, spin-polarised): 74 s on 16 vCPUs (Intel Xeon)."]}}